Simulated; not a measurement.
{"formula": "HgAuO2", "space_group": "P-1", "property": "band gap", "method": {"name": "HSE06, without phonons or spin–orbit coupling, but for the values that name the coupling", "program": "dft", "known_error": "In our one test on a compound with trivalent Cu, Ag or Au, the mixed-valent AgO, HSE06's gap was a few tenths of an eV narrower than the measured one, though it often overstates other metals' gaps between d levels."}, "notes": ["The change that spin–orbit coupling makes to the gap is from HSE06 made self-consistent with it.", "Coordinates of k are in the reciprocal axes of the conventional cell."], "structure": {"cell": {"a": 3.931, "b": 5.806, "c": 5.989, "alpha": 68.39, "beta": 73.15, "gamma": 90.28}, "sites": [["Hg", "2i", 0.2297, 0.7552, 0.4544], ["Au", "1a", 0, 0, 0], ["Au", "1e", 0.5, 0.5, 0], ["O", "2i", 0.2971, 0.2214, 0.3391], ["O", "2i", 0.3263, 0.3263, 0.8106]], "relaxed_in": "r²SCAN", "starting_structure": "a calculated one from the Alexandria database"}, "values": {"band_gap_eV": 1.33, "gap_type": "indirect", "valence_top_at": "zone-boundary point k = (0.5, −0.5, 0)", "conduction_bottom_at": "zone-boundary point k = (0, 0.5, 0.5)", "least_direct_gap_eV": 1.79, "least_direct_gap_at": "Γ", "band_gap_with_spin_orbit_eV": 1.33, "least_direct_gap_with_spin_orbit_eV": 1.77}, "ground_state": {"method": "r²SCAN", "program": "dft", "energy_above_hull_meV_per_atom": 55, "band_gap_eV": 0.56, "band_gap_with_spin_orbit_eV": 0.57, "magnetic_order": "none"}, "notes_on_the_results": {"notes": ["In hindsight, the test on AgO probably shows no error of HSE06's."]}, "run_times": {"this_property": ["HSE06 single point with band energies, 2 runs (8 atoms): 6 s (45 k-points, bands at 2 k-points) and 13 s (140 k-points, bands at 5 k-points) on 16 vCPUs (AMD EPYC).", "HSE06+SOC single point with band energies (8 atoms, 45 k-points, bands at 2 k-points): 48 s on 16 vCPUs (AMD EPYC).", "Together these used 18 vCPU-minutes."]}}